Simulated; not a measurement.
{"formula": "Ni5Al2", "space_group": "Cccm", "property": "orbital make-up of the electronic states", "method": {"name": "r²SCAN, with Löwdin's projections of the states", "program": "our DFT code", "known_error": "In our tests on 61 crystals, our DFT code and VASP agreed within 0.05 eV on a centre and 1 point on a share nine times in ten, but another choice of orbitals often changes a share by 10 to 60% of itself, and typically moves a centre by 0.1 eV, or by 0.3 for an early metal's d and 0.7 for a metal's p."}, "notes": ["Our DFT code projects the states on free atoms' orbitals, made orthogonal by Löwdin's method, and our own script averages over energy, so counts and shares are approximate.", "A shell's centre is the mean energy of the middle 80% of its filled states, over all its element's atoms, and its marks are the means around their 10% and 90% points. Its count includes its share of the bonds, so a formally empty shell has one too.", "Energies are from the Fermi level, and states are counted down to −12 eV, or −17 for Al 3p. A shell may have gaps between its marks, so its centre is a mean and needn't be a level. Weight in a distant band can pull a mark far out, and the centre too.", "Densities of states are of both spins, and are converged to about 5%, except beside narrow peaks and in dips. Those at the Fermi level are averaged over about 0.1 eV, so beside a steep edge they take in its tail.", "The rest of the states lies in shells that aren't named, such as most elements' outer s, or in no orbital, as between the atoms. Most metals' empty p shells aren't projected on, so their neighbours' counts and shares take in part of that weight."], "structure": {"cell": {"a": 5.81, "b": 10.927, "c": 5.062}, "sites": [["Ni", "4a", 0, 0, 0.25], ["Ni", "8h", 0, 0.2315, 0.25], ["Ni", "8l", 0.2175, 0.3816, 0], ["Al", "8l", 0.2006, 0.6073, 0]], "relaxed_in": "r²SCAN", "starting_structure": "a calculated one from the Alexandria database"}, "values": {"filled_shells": {"Ni 3d": {"electrons_per_atom": 8.9, "centre_eV": -1.94, "lower_mark_eV": -3.8, "upper_mark_eV": -0.6}, "Al 3p": {"electrons_per_atom": 2.4, "centre_eV": -3.99, "lower_mark_eV": -7.3, "upper_mark_eV": -1.3}}, "states_at_the_fermi_level_per_eV_per_atom": 0.5, "mean_states_per_eV_per_atom_in_ranges_from_the_fermi_level": {"−1.5 to 0 eV": 1.91, "−0.3 to 0 eV": 0.98, "0 to 0.3 eV": 0.46, "0 to 1.5 eV": 0.42}, "shares_at_the_fermi_level_percent": {"Ni 3d": 83, "Al 3p": 9, "the rest": 8}, "states_at_the_fermi_level_per_eV_per_atom_of_its_element": {"Ni 3d": 0.58, "Al 3p": 0.15}}, "ground_state": {"method": "r²SCAN", "program": "our DFT code", "energy_above_hull_meV_per_atom": 105, "magnetic_order": "none"}, "notes_on_the_results": {"notes": ["Within 1.5 eV of the Fermi level the density of states, per eV and atom and averaged over about 0.1 eV, is highest (3.06) at −1.00 eV. It stays above half of that from −1.63 to −0.48 eV, which reaches beyond those 1.5 eV. Within 1.5 eV of the Fermi level it is lowest (0.35) at the upper end of that range."]}, "run_times": {"this_property": ["Our DFT code, r²SCAN single point with density of states (14 atoms, 7×7×7 k-mesh, 13×13×13 k-mesh for the density of states): 25 s on 16 vCPUs (AMD EPYC)."]}}